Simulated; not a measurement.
{"formula": "Mg2ZrO4", "space_group": "C2/m", "property": "surface energy and band edges", "of": {"face": "(1 0 0)", "termination": "O, with Mg at 0.19 Å beneath it as cut"}, "method": {"name": "r²SCAN on a slab, with HSE06 for the band edges that are marked so", "program": "dft", "known_error": "In our tests on ten faces, ionisation energies were on average 0.4 eV off in HSE06 and 0.8 in r²SCAN, and up to 1.1 and 1.7 too low (MgO), and seven faces' affinities 0.3 and 0.4 eV off on average, and up to 0.9 and 1.2; the surface energy is untested."}, "notes": ["The cut breaks 11.6 Mg–O (2.02 Å) bonds per nm², for the two new faces together.", "The slab is bare and stoichiometric. A learned potential (PET-OMat) chose its cut and starting positions, from which r²SCAN relaxed it, with its middle held. A reconstruction may have been missed.", "The remaining notes are on the crystal's structure and ground state.", "The gap in r²SCAN is typically 20 to 30% too narrow, by our tests."], "values": {"surface_energy_J_per_m2": 0.8, "ionisation_energy_eV": 6.51, "electron_affinity_eV": 2.03, "ionisation_energy_hse06_eV": 7.29, "electron_affinity_hse06_eV": 1.73, "gap_at_face_eV": 4.48, "tensile_surface_stress_averaged_over_directions_N_per_m": 0.1, "outer_atoms_move_out_from_slab_middle_A": {"O": -0.05}}, "structure": {"cell": {"a": 10.951, "b": 3.334, "c": 5.15, "beta": 106.15}, "sites": [["Mg", "4i", 0.3546, 0, 0.4812], ["Zr", "2a", 0, 0, 0], ["O", "4i", 0.1634, 0, 0.3231], ["O", "4i", 0.4485, 0, 0.2081]], "relaxed_in": "r²SCAN", "starting_structure": "a calculated one from the Alexandria database", "slab": {"atoms": 28, "thickness_A": 21.0, "surface_cell": {"a": 3.33, "b": 5.15, "gamma": 90.0}}}, "ground_state": {"method": "r²SCAN", "program": "dft", "energy_above_hull_meV_per_atom": 97, "magnetic_order": "none"}, "run_times": {"this_property": ["The learned potential PET-OMat, first guess at the structure, which DFT may not use (7 atoms): 7 s on 4 vCPUs (Intel Xeon).", "The learned potential PET-OMat, screening and relaxations of candidate slabs, 3 runs (at most 128 atoms): from 27 s (1 face) to 2.7 min (14 faces) on 16 vCPUs (AMD EPYC), summing to 3.7 min.", "r²SCAN relaxation in a fixed cell, 6 runs (cell with vacuum): from 10 s (21 atoms, 20 k-points, 5 steps) to 26 s (42 atoms, 15 k-points, 4 steps) on 16 vCPUs (Intel Xeon), summing to 90 s.", "r²SCAN single point, 8 runs: from 6 s (7 atoms, 120 k-points) to 36 s (28 atoms, 24 k-points, cell with vacuum) on 4 vCPUs (Intel Xeon), summing to 2.1 min.", "r²SCAN single point, 4 runs (cell with vacuum): from 13 s (28 atoms, 36 k-points) to 19 s (42 atoms, 16 k-points) on 16 vCPUs (Intel Xeon), summing to 67 s.", "r²SCAN single point with band energies, 3 runs (cell with vacuum): from 17 s (28 atoms, 24 k-points, bands at 37 k-points) to 45 s (42 atoms, 36 k-points, bands at 31 k-points) on 16 vCPUs (Intel Xeon), summing to 1.7 min.", "r²SCAN single point with band energies, 2 runs (7 atoms, bands at 1 k-point): 6 s (72 k-points) and 6 s (80 k-points) on 4 vCPUs (Intel Xeon).", "HSE06 single point with band energies (7 atoms, 72 k-points, bands at 5 k-points): 9 s on 16 vCPUs (Intel Xeon).", "HSE06 single point, 3 runs (cell with vacuum): from 39 s (21 atoms, 12 k-points) to 44 s (28 atoms, 8 k-points) on 16 vCPUs (Intel Xeon), summing to 2.1 min.", "Together these used 2.9 vCPU-hours.", "These runs were for 3 cuts of its faces together."]}}